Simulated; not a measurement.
{"property": "capture of carriers at a defect's level", "host": "monoclinic HfO₂", "formula": "HfO2", "space_group": "P2_1/c", "defect": "a vacancy of Hf", "symbol": "v_Hf", "level": "(-1/-2)", "method": "Every value is calculated by DFT, and not measured, in our plane-wave PAW DFT code. Each is under its method's name: the screened hybrid HSE06; DD-r²SCAN, which is r²SCAN with a share of 1/ε∞ = 0.22 of unscreened exact exchange; the middle-range hybrid HISS; or plain r²SCAN, whose gap is too narrow. The cell has 144 sites, on r²SCAN's lattice, with one mean-value k-point and smooth cutoffs centred on 510 eV (HSE06 and HISS) and 540 eV (DD-r²SCAN and r²SCAN). Each charge's start came from a search of many sites, shapes and spins in r²SCAN and HSE06, on an earlier build. HSE06 relaxed those starts. To find two states that a downhill path joins, one charge's structure is then given the other charge and relaxed. Each method relaxed both states at those spins, and followed each along the line through the minima, with closed shells kept unpolarised. Lower electronic states were searched for at both minima's structures, and not at the other points. The points take a looser SCF tolerance than the default, which moved a test's energy by under 0.2 meV. Where the carrier leaves its orbital on the defect, the difference of the two curves is extended as a straight line. Levels have Kumagai and Oba's correction (Phys. Rev. B 89, 195205), and count from that method's own band edges. The ions beyond the cell are added, as a second vibration that a point charge displaces, to the relaxation energies, Huang–Rhys factors, light, barriers and cross-sections. Cross-sections follow Alkauskas, Yan and Van de Walle (Phys. Rev. B 90, 075202), on each method's anharmonic curves. All take HSE06's electron–phonon coupling with the bands within 26 meV of the edge, uncorrected for the cell's charge, and a point charge's Sommerfeld factor at HSE06's harmonic mean mass. That analysis is by our own code. There is no spin–orbit coupling, dispersion term, vibrational entropy or narrowing of the gap by vibrations.", "lab_check": {"result": "This kind missed most of the marks that were set before it was compared with measurements. Only its levels passed. The figures are HSE06's, mostly for Si, Ge and GaN, and no gate oxide or silicon nitride was checked.", "levels": "Passed in HSE06 and DD-r²SCAN, and missed in the other two. 55 of 57 were found, and missed by 0.13 eV on average (10% of the gap), and by up to 0.67. DD-r²SCAN's missed by 0.13, HISS's by 0.18 and r²SCAN's by 0.28. Differences within a host missed by 0.14 eV, which is 90% of their mean size, though those over 0.2 eV had the right sign in 93% of pairs. The only three in oxides (Ga₂O₃ and ZnO) were all about 0.4 eV too shallow (34 to 71% of their depth). HSE06's gaps of GaN and AlN are 8% too narrow, and the other hybrids' 5 to 16% too wide. Oxides' gaps may be further off.", "relaxation_energies": "Missed. 20 were too large by 0.17 eV on average (53% of the measured mean), as an offset and not a factor, and the other hybrids' were larger still. In GaN about 0.07 eV of that comes from how the measured ones are defined. Changes within a host were good to 28%, and those over 0.1 eV had the right sign in 96% of pairs. Ten phonon energies were 37% too low, largely as they leave out the ions beyond the cell.", "light": "Missed. All 16 energies were too low, by 0.45 eV on average (17%; DD-r²SCAN's missed by 12% and HISS's by 11%) and by up to 1.3 in ZnO, though changes over 0.2 eV within a host all had the right sign. Ten widths in GaN were within 11% on average, but their order was unreliable.", "cross_sections": "Missed badly. 30 of 44 got a value. The 16 that release under three times their relaxation energy were off by a median factor of 10, and by up to 10⁵. The other 14 were off by a median factor of about 6,000, and by up to 10¹⁰ or more, nearly all too low, as were all 7 at attractive centres.", "barriers": "Missed. The cross-sections' own had a value for only 11, which missed by 0.02 eV on average, or as much as their size. Of the 16 classical barriers on the curves, 8 were under 0.1 eV, and the rest were 0.12 to 2.3 eV. So a high barrier or a small cross-section here doesn't show that the real capture is slow."}, "known_error": "A random sample, of 69 levels of 25 defects, was repeated in HSE06 in a cell about twice as large, at one k-point. In gaps over 2 eV the levels moved by 0.3% of the gap on average, the relaxation energies by 1.5% of their mean and the barriers by 5% of theirs. In narrower gaps those were 1.3%, 7% and 27%, the last mostly in a few cases. Cross-sections typically moved under twofold, but at worst by over 10⁵ (in Ge). By the later, fuller set of those repeats, about one in nine distances between the minima, and one in seven Huang–Rhys factors, moved by 10% or more. Searching 26 crossings in all coordinates changed their barriers by about 20% of their mean, and lowered 5 by over 0.1 eV. In a small cell, VASP's HSE06 repeated 172 sums of the two relaxation energies to 0.3% of their mean in the wider gaps, and to 0.5% in the narrower. In one more it ended in another electronic state, and was 55% higher. A barrier that rests on an extended curve is rough. Searching 61 defects again, with three times the random moves, found a lower state at 7 of their 183 stable charges (4%).", "definitions": "Q is the mass-weighted distance along the straight line from the higher charge's minimum (x = 0) to the lower's (x = 1). A charge's relaxation energy is its energy at the other's structure above its own minimum. Its phonon energy is from the cell's curvature along Q about that minimum, and its Huang–Rhys factor counts the phonons in its relaxation. A barrier on the curves is the least classical energy at which the two states meet, with the carrier at its band's edge. Tunnelling or a crossing off the line can make a real activation energy far lower, and a repulsive centre's field adds to it. Marcus's is (released − λ)²/4λ, for the mean relaxation energy λ, where the two are within twofold. A capture is inverted if it releases more than the final charge's relaxation energy. Light's energies are vertical ones, between the level and that band's edge. They're given where they lie in the gap and both charges keep the carrier on the defect, and don't show that it glows. A width is at half height, for a Gaussian. It takes one vibration along the line for all those in the cell, and so is narrower than they would give wherever soft and stiff ones both take part. A cross-section is for direct capture by many phonons alone, into one final structure, and is the coefficient over √(3kT/m), with the density-of-states mass. It leaves out capture through excited or hydrogen-like states, other vibrations, Auger capture and light, so a real one can be far larger. The carrier is taken to be in its band, though many oxides trap holes by themselves. A host's atom between the sites, with an empty site beside it, has sometimes just swung aside by about 1 Å, with its bonds whole. A small v is a vacancy.", "notes_with_values_in_HSE06_unless_they_name_another_method": ["In this host HSE06 traps a hole with no defect, about 0.11 eV from its band's edge. So a defect binds one only by as much as its level is deeper than that.", "Some of these results are doubtful; see the notes after them."], "band_gap_eV": {"HSE06": 5.72, "DD-r²SCAN": 6.58, "HISS": 6.58, "r²SCAN": 4.59}, "level_above_valence_band_eV": {"HSE06": 2.04, "DD-r²SCAN": 2.45, "HISS": 2.61, "r²SCAN": 1.23}, "distance_between_the_minima_u½Å": {"HSE06": 4.25, "DD-r²SCAN": 4.27, "HISS": 3.55, "r²SCAN": 4.19}, "longest_move_of_an_atom_Å": {"HSE06": 0.34, "DD-r²SCAN": 0.34, "HISS": 0.13, "r²SCAN": 0.36}, "part_of_each_relaxation_energy_from_ions_beyond_the_cell_eV": 0.28, "states": [{"charge": -1, "net_spin_μB": 1, "structure_in_HSE06": "One O lies between the sites, with 1 O at 1.30 Å and 1 Hf at 2.35 Å. A 7-fold site of Hf is empty, 1.90 Å from the O. A 3-fold site of O is empty, 1.01 Å from the O. The two empty sites are 2.04 Å apart.", "relaxation_is_a_rough_one_from_an_extended_curve_in": "r²SCAN", "relaxation_energy_eV": {"HSE06": 1.54, "DD-r²SCAN": 1.61, "HISS": 1.67, "r²SCAN": 1.16}, "phonon_energy_meV": {"HSE06": 24, "DD-r²SCAN": 24, "HISS": 31, "r²SCAN": 22}, "Huang_Rhys_factor": {"HSE06": 56.0, "DD-r²SCAN": 59.0, "HISS": 48.0, "r²SCAN": 44.0}}, {"charge": -2, "net_spin_μB": 0, "structure_in_HSE06": "One O lies between the sites, with 1 O at 1.43 Å and 2 Hf at 2.19 to 2.47 Å. A 7-fold site of Hf is empty, 2.13 Å from the O. A 3-fold site of O is empty, 1.30 Å from the O. The two empty sites are 2.04 Å apart.", "relaxation_energy_eV": {"HSE06": 1.6, "DD-r²SCAN": 1.67, "HISS": 1.72, "r²SCAN": 1.45}, "phonon_energy_meV": {"HSE06": 27, "DD-r²SCAN": 28, "HISS": 32, "r²SCAN": 26}, "Huang_Rhys_factor": {"HSE06": 52.0, "DD-r²SCAN": 54.0, "HISS": 49.0, "r²SCAN": 48.0}}], "electron_capture": {"reaction": "v_Hf(-1) + e⁻ → v_Hf(-2)", "centre": "repulsive", "energy_released_eV": {"HSE06": 3.68, "DD-r²SCAN": 4.13, "HISS": 3.97, "r²SCAN": 3.35}, "Marcus's_barrier_eV": {"HSE06": 0.71, "DD-r²SCAN": 0.95, "HISS": 0.76, "r²SCAN": 0.81}, "emitted_light_eV": {"HSE06": 2.07, "DD-r²SCAN": 2.46, "HISS": 2.25, "r²SCAN": 1.91}, "its_width_at_0_K_eV": {"HSE06": 0.53, "DD-r²SCAN": 0.54, "HISS": 0.61, "r²SCAN": 0.51}, "absorbed_light_that_frees_the_carrier_eV": {"HSE06": 5.21, "DD-r²SCAN": 5.75, "HISS": 5.64}, "direct_multiphonon_cross_section_at_300_K_cm²": {"HSE06": "under 1e-24", "DD-r²SCAN": "under 1e-24", "r²SCAN": "under 1e-24"}, "in_HSE06": {"coupling_eV_per_u½Å": 0.018, "coupling_taken_at": "v_Hf(-2)", "Sommerfeld_factor_at_300_K": 0.009}}, "hole_capture": {"reaction": "v_Hf(-2) + h⁺ → v_Hf(-1)", "centre": "attractive", "energy_released_eV": {"HSE06": 2.04, "DD-r²SCAN": 2.45, "HISS": 2.61, "r²SCAN": 1.23}, "barrier_rests_on_an_extended_curve_in": "HSE06, DD-r²SCAN, HISS and r²SCAN", "barrier_on_the_curves_eV": {"HSE06": 0.06, "r²SCAN": 0.0}, "Marcus's_barrier_eV": {"HSE06": 0.04, "DD-r²SCAN": 0.1, "HISS": 0.12, "r²SCAN": 0.0}, "emitted_light_eV": {"HSE06": 0.51, "DD-r²SCAN": 0.83, "HISS": 0.93}, "its_width_at_0_K_eV": {"DD-r²SCAN": 0.53, "HISS": 0.58}, "absorbed_light_that_frees_the_carrier_eV": {"HSE06": 3.65, "DD-r²SCAN": 4.12, "HISS": 4.33, "r²SCAN": 2.68}, "doubts_on_the_cross_section": "With the coupling at v_Hf(-2) instead, HSE06 gives 1.1e-14 cm². A value over 1.4e-14 cm² passes what s-wave scattering allows at 300 K, so it only shows that the capture is very fast.", "direct_multiphonon_cross_section_at_300_K_cm²": {"HSE06": 1.6e-13, "DD-r²SCAN": 1.6e-14, "r²SCAN": 7.8e-13}, "its_range_among_the_hybrids_in_decades": 1.0, "in_HSE06": {"coupling_eV_per_u½Å": 0.019, "coupling_taken_at": "v_Hf(-1)", "Sommerfeld_factor_at_300_K": 30.0, "coefficient_at_300_K_cm³_per_s": 1e-06, "cross_section_cm²": {"150 K": 2e-13, "450 K": 1.4e-13}, "its_activation_energy_near_300_K_eV": -0.01}}, "agreement_between_methods": {"the_level_lies": {"in the gap's lower half": "HSE06, DD-r²SCAN, HISS and r²SCAN"}, "the_lower_barrier_on_the_curves_is": {"the hole's": "HSE06, DD-r²SCAN, HISS and r²SCAN"}, "the_electron's_capture_is": {"inverted": "HSE06, DD-r²SCAN, HISS and r²SCAN"}, "the_hole's_capture_is": {"inverted": "HSE06, DD-r²SCAN, HISS and r²SCAN"}, "range_of_λ_among_the_hybrids_as_percent_of_its_mean": 8}, "atoms_in_HSE06": {"orbital_that_takes_the_carrier": "By Löwdin's projections at x = 0.5 and one k-point, which can make like atoms differ, it has 46% on O1 (mostly p) and 35% on O2 (mostly p), and 1% on the half of the atoms that is furthest from the defect.", "bonds_and_near_distances_that_change_most_Å_from_-1_to_-2": ["Hf3–O1 2.903 → 2.472", "O4–O1 4.065 → 4.353", "O6–O1 2.977 → 3.230", "Hf4–O2 2.305 → 2.104", "O2–O6 3.842 → 4.040", "Hf3–O2 2.271 → 2.087", "Hf1–O1 2.345 → 2.195", "O12–Hf3 2.106 → 2.246", "O2–O1 1.299 → 1.431"], "shortest_distances_between_a_vacancy's_neighbours_Å": ["O–O 1.30 → 1.43 (2.79 in the perfect crystal)", "O–O 2.60 → 2.62 (2.57 in the perfect crystal)", "O–O 2.71 → 2.79 (2.53 in the perfect crystal)", "O–O 2.79 → 2.80 (2.57 in the perfect crystal)", "O–O 2.87 → 2.88 (2.65 in the perfect crystal)", "O–O 2.89 → 2.88 (3.25 in the perfect crystal)"], "columns": "atom | place at x = 0, in Å from the defect's middle | move to x = 1, in Å | moments at x = 0 and 1, in μB | Bader charges likewise", "nearest_atoms": ["O1 | 0.29 0.55 0.42 | 0.01 0.20 0.28 | 0.49 0.00 | -0.36 -0.70", "O2 | 0.26 0.02 1.61 | -0.01 -0.16 0.21 | 0.41 0.00 | -0.46 -0.74", "Hf1 | 2.28 1.60 -0.23 | -0.13 -0.04 0.08 | 0.01 0.00 | 2.74 2.75", "O3 | 1.13 -2.17 0.49 | 0.03 0.01 -0.06 | 0.01 0.00 | -1.27 -1.27", "Hf2 | -0.41 1.16 -2.58 | 0.00 -0.01 0.01 | 0.00 0.00 | 2.73 2.73", "O4 | -1.47 -2.63 -1.40 | 0.00 0.00 -0.01 | 0.00 0.00 | -1.33 -1.34", "O5 | 1.36 2.10 -2.03 | -0.02 -0.03 0.02 | 0.00 0.00 | -1.38 -1.39", "O6 | -1.86 0.13 -1.60 | -0.02 0.00 -0.01 | 0.01 0.00 | -1.35 -1.36", "O7 | -2.44 0.21 1.32 | -0.03 0.00 -0.04 | 0.00 0.00 | -1.36 -1.36", "O8 | -1.96 -2.70 1.43 | 0.00 -0.01 0.00 | 0.00 0.00 | -1.34 -1.34", "O9 | 1.02 3.07 0.43 | 0.04 0.14 -0.05 | 0.03 0.00 | -1.35 -1.35", "O10 | 2.89 0.09 1.11 | 0.01 -0.02 0.03 | 0.00 0.00 | -1.40 -1.40", "O11 | 0.85 -0.37 -3.13 | -0.01 -0.01 0.00 | 0.00 0.00 | -1.37 -1.37", "Hf3 | -1.30 1.19 2.77 | 0.13 -0.04 -0.12 | 0.01 0.00 | 2.75 2.77", "Hf4 | 1.82 -1.56 2.23 | -0.06 0.01 -0.02 | 0.01 0.00 | 2.73 2.74", "O12 | -2.25 2.66 3.95 | 0.02 0.01 -0.02 | 0.00 0.00 | -1.41 -1.41"]}, "curves_in_HSE06": {"columns": "x | Q in u½Å | the cell's energy in eV above its own minimum, of v_Hf(-1) | of v_Hf(-2). Brackets mark a point that the curve leaves out, as one charge's electrons are changing their state there or before it, and a dash one that wasn't obtained.", "points": ["-1.58 | -6.72 | 2.609 | (6.135)", "-1.14 | -4.84 | 1.388 | 4.581", "-0.72 | -3.07 | 0.582 | 3.284", "-0.33 | -1.42 | 0.130 | 2.170", "0.00 | 0.00 | 0.000 | 1.319", "0.25 | 1.06 | 0.078 | 0.782", "0.50 | 2.12 | 0.316 | 0.365", "0.75 | 3.18 | 0.717 | 0.095", "1.00 | 4.25 | 1.252 | 0.000", "1.31 | 5.55 | (1.827) | 0.155", "1.60 | 6.79 | – | 0.615", "1.89 | 8.03 | – | 1.416", "2.19 | 9.28 | – | 2.617"]}, "host_crystal": {"primitive_cell_Å": ["5.1136 0.0000 -0.0068", "0.0000 5.1816 0.0000", "-0.8647 0.0000 5.2237"], "supercell_matrix": [[-1, 2, -1], [1, 2, 1], [2, -1, -1]], "nearest_image_Å": 12.4, "means_over_directions_in_r²SCAN": {"optical_permittivity": 4.55, "static_permittivity": 17.6, "mean_longitudinal_optical_phonon_meV": 83}, "masses_of_one_band_and_valley_in_HSE06": {"electron": {"density_of_states": 1.6, "harmonic_mean": 1.3}, "hole": {"density_of_states": 3.1, "harmonic_mean": 2.7}}}, "notes_on_the_results": {"notes_with_values_in_HSE06_unless_they_name_another_method": ["This v_Hf(-1) lies 0.09 eV above the lowest that was found at that charge, and so is metastable. The level between the two charges' lowest states is at 2.13 eV from the valence band's edge.", "v_Hf(-2) is never the lowest charge (a negative U), by at least 0.03 eV: -1 and -4 are equal at 2.10 eV from the valence band's edge.", "In HISS an atom ended over 0.25 Å from its start, so the values are for another structure than HSE06's."]}, "run_times": ["HSE06 relaxation and search for lower electronic states in our DFT code, 3 runs (143 atoms): 31 to 40 s each on one H200.", "HSE06 relaxation and search for lower electronic states in our DFT code (143 atoms): 37 s on one H100.", "HSE06 in our DFT code: both charges' relaxations, the points of both curves, and the searches for lower electronic states (143 atoms): 204 s on one H200.", "HSE06 relaxation of the perfect supercell, and band edges in the primitive cell, in our DFT code (144 atoms): 19 s on one H200.", "HSE06 electron–phonon couplings with the band edges in our DFT code (143 atoms): 170 s on one H200.", "DD-r²SCAN in our DFT code: both charges' relaxations, the points of both curves, and the searches for lower electronic states (143 atoms): 264 s on one H200.", "DD-r²SCAN relaxation of the perfect supercell, and band edges in the primitive cell, in our DFT code (144 atoms): 17 s on one H200.", "HISS in our DFT code: both charges' relaxations, the points of both curves, and the searches for lower electronic states (143 atoms): 268 s on one H200.", "HISS relaxation of the perfect supercell, and band edges in the primitive cell, in our DFT code (144 atoms): 49 s on one H200.", "r²SCAN in our DFT code: both charges' relaxations, the points of both curves, and the searches for lower electronic states (143 atoms): 666 s on 32 vCPUs (AMD EPYC).", "r²SCAN relaxation of the perfect supercell, and band edges in the primitive cell, in our DFT code (144 atoms): 20 s on 32 vCPUs (AMD EPYC)."]}